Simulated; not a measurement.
{"formula": "Ba5Bi3F", "space_group": "I4/mcm", "property": "effective masses", "method": {"name": "r²SCAN+rVV10 without spin–orbit coupling or phonons, as the bare bands' conductivity masses, averaged over each edge's carriers at 300 K", "program": "The DFT code and BoltzTraP2 26.3.1"}, "notes": ["A carrier's mass is the harmonic mean over directions.", "The distance to the next band is the least at one k-point, among the states within 0.1 eV of the edge.", "Spin–orbit coupling on its heavy atoms can change the masses markedly.", "Spin–orbit coupling splits a degenerate valence top, and can make the holes' density-of-states mass lighter.", "Coordinates of k are in the reciprocal axes of the conventional cell.", "The remaining notes are on the crystal's structure and ground state.", "The ground state's two gaps alone don't show whether spin–orbit coupling has inverted the bands.", "Without spin–orbit coupling, the gap in r²SCAN+rVV10 of a compound of Pb, Bi or Po can be far wider than the real one, as it is in PbTe and Bi₂Te₃.", "With spin–orbit coupling a gap in r²SCAN+rVV10 is usually too narrow, unless the bands are inverted, so it needn't be nearer the real one than the gap without."], "caution": "Some of these results are doubtful; see the notes after them.", "structure": {"cell": {"a": 9.54, "c": 15.502}, "sites": [["Ba", "4c", 0, 0, 0], ["Ba", "16l", 0.152, 0.652, 0.1434], ["Bi", "4a", 0, 0, 0.25], ["Bi", "8h", 0.3482, 0.8482, 0], ["F", "4b", 0, 0.5, 0.25]], "relaxed_in": "r²SCAN+rVV10", "starting_structure": "a calculated one from the Alexandria database"}, "values": {"electron_mass_mₑ": 0.42, "electron_masses_by_direction_mₑ": {"in the ab plane": 0.34, "along c": 0.73}, "electron_density_of_states_mass_mₑ": 0.5, "effective_density_of_conduction_states_at_300_K_per_cm3": 8.8e+18, "conduction_bottom_at": "zone-boundary point k = (0, 0, 1)", "distance_to_the_next_conduction_band_eV": 0.06, "hole_mass_mₑ": 0.53, "hole_masses_by_direction_mₑ": {"in the ab plane": 0.39, "along c": 2.0}, "hole_density_of_states_mass_mₑ": 0.99, "effective_density_of_valence_states_at_300_K_per_cm3": 2.5e+19, "valence_top_at": "Γ", "distance_to_the_next_valence_band_eV": 0.0}, "ground_state": {"method": "r²SCAN+rVV10", "program": "dft", "energy_above_hull_meV_per_atom": 0, "magnetic_order": "none"}, "notes_on_the_results": {"notes": ["Two bands meet at the valence top, to within 5 meV.", "Spin–orbit coupling may invert these bands, which would make these masses false."], "on_the_method": {"known_error": "Spin–orbit coupling takes much of this crystal's gap, so these masses can be far off, which our tests don't cover."}}, "run_times": {"this_property": ["r²SCAN+rVV10 single point with band energies, 6 runs (18 atoms, 32 k-points): from 7 s (bands at 12 k-points) to 97 s (bands at 215 k-points) on 16 vCPUs (AMD EPYC), summing to 5.1 min.", "BoltzTraP2, band interpolation and Boltzmann transport (18 atoms, 7 bands, 520 irreducible k-points): 8 s on 4 vCPUs (AMD EPYC).", "Together these used 82 vCPU-minutes."]}}